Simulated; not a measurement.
{"material": "amorphous SiO₂/largely crystalline HfO₂ with an oxide layer of 50% In and 50% Li, at 3.6×10¹⁴ cations/cm²", "family": "thinner and thicker dipole layers between amorphous silica and largely crystalline hafnia", "design": {"dopant": "Li", "codopant": "In", "share": 50, "cations": 4}, "added_cations_1e14_per_cm2": {"In": 1.81, "Li": 1.81}, "method": "Learned potentials made this structure. NEP89 quenched the two films, and PET-MAD relaxed them, and then, with every mass set to 25 u, melted the middle of the stack at 5000 K, held it at 3200 K for 4.5 ps, cooled it to 1400 K in 9 ps and then to 100 K, and relaxed it. r²SCAN at 500 eV (PAW, Γ point, dipole correction) then relaxed it for up to 12 steps, towards 0.12 eV/Å. Atoms tagged 0 stayed where the potentials put them, and those tagged 2 moved as one body. The undoped stacks' and crystalline oxides' values were calculated beforehand in the DFT code, with the same PAW files. A threshold shift is the vacuum step of a blank, which is the same stack with a layer of HfO₂, less this stack's. The blank's layer has as many cations as this one. What HSE06 adds to the blank is taken from a blank with eight. No cell was tested for whether bonds still join the silica to the hafnia.", "check_against_measurements": "At this dose the method failed its check. With La, Al and Y, mean shifts from the blank were 0.165 V off, where predicting no shift gives 0.166, though the three came out in the measured order. From the stack with no layer, which wasn't the check's zero, they were 0.05 V off. The measured values were interpolated or scaled from other doses, and the other elements and quantities are unchecked at this one. No measured shift was compared for In. No measured shift was compared for Li.", "limits": "There is no silicon channel, gate metal or fixed charge, and the layer was put at the interface by hand. The potentials have no explicit long-range electrostatics. PET-MAD's energies favour large dipoles more than r²SCAN's do, so it probably exaggerates differences between layers. The slab's free faces can set its gap. The melt's height is fixed by an assumed volume for each oxide, which the added thickness mostly repeats.", "note": "This is one small glass. Its step scatters from glass to glass by 0.6 to 1.2 V, depending on the layer, so only the mean of many is a prediction. A state's shares are as the DFT code divides it among the atoms, and another division would give other shares.", "zero_of_the_shifts": "The blank only adds HfO₂ to HfO₂, which should shift nothing, yet its vacuum step lies 0.21 ± 0.05 V from that of the stack with no layer, for an unknown cause. So the zero of these shifts is unsure by about that much, and those from the blank were mostly more negative than the measured ones.", "threshold_shift_of_all_cells_V": {"mean": -0.477, "standard_error": 0.083, "cells": 128, "mean_from_the_stack_with_no_layer": -0.264}, "r2SCAN": {"vacuum_step_hafnia_less_silica_eV": -1.628, "slab_gap_eV": 4.024, "highest_filled_state_shares": {"Si": 0.0, "O": 0.95, "Hf": 0.05, "In": 0.0, "Li": 0.0}, "lowest_empty_state_shares": {"Si": 0.02, "O": 0.51, "Hf": 0.27, "In": 0.19, "Li": 0.01}, "threshold_shift_V": -0.345, "largest_force_left_eV_per_angstrom": 0.117, "dopants": {"In": {"effective_coordination_number": 5.09, "oxygen_bond_angstrom": 2.13, "share_of_its_oxygens_on_Si": 0.5, "share_of_its_oxygens_on_Hf": 0.7}, "Li": {"effective_coordination_number": 3.51, "oxygen_bond_angstrom": 2.08, "share_of_its_oxygens_on_Si": 0.86, "share_of_its_oxygens_on_Hf": 0.43}}, "Si_O_Si_bridges": 43, "oxygens_on_one_Si": 10, "O_O_bonds": 0}, "structure_from_the_learned_potentials": {"cell_angstrom": [10.5, 10.5, 27.0], "elements": "Si O O O O O Si Si Si O O Si O O O O Si O Si O O Si Si O O O Si O O Si O O Si Si O Si O Si O O Si Si Si O O O O O Si O O O O O O O O O Si O O O Si O Si O Si O O O Si O Hf Hf Hf O O O O O O O O O O O O Hf Hf Hf O O Hf Hf Hf O Hf Hf O Hf Hf O O O O O Hf O O O Hf Hf O Hf O O O Hf O Hf O O O O O O O O Hf O O O O O O Hf Hf Hf O Hf O O O O In Li O O Li O In O", "tags": "11100010111010010101100000010100011110001100100101010010101101101001010122221122211221111112112221212121112211112111221221111222221221212221112211111111", "positions_angstrom": [[0.084, 7.155, 11.838], [9.292, 4.919, 9.624], [5.364, 9.219, 9.972], [1.648, 9.165, 5.518], [3.771, 7.743, 5.14], [7.476, 1.032, 5.781], [2.117, 3.179, 11.736], [8.667, 5.42, 8.194], [8.335, 7.786, 13.428], [1.075, 10.092, 12.74], [5.731, 3.864, 11.107], [5.131, 8.196, 5.927], [3.2, 9.9, 11.307], [7.151, 5.95, 8.074], [3.136, 3.356, 7.083], [7.569, 8.697, 12.307], [9.757, 3.975, 6.171], [9.219, 6.659, 12.617], [4.71, 3.02, 7.055], [3.298, 3.209, 10.578], [1.589, 4.544, 9.058], [0.182, 9.459, 6.134], [2.316, 7.725, 5.836], [6.136, 0.165, 7.803], [9.752, 8.157, 5.796], [8.655, 4.036, 7.36], [6.038, 0.501, 6.243], [2.188, 1.693, 12.285], [9.465, 2.635, 5.366], [0.346, 4.742, 10.094], [4.958, 1.707, 6.117], [1.26, 6.576, 5.417], [10.224, 6.617, 5.981], [4.15, 8.652, 10.869], [6.801, 4.135, 13.699], [4.836, 2.799, 10.206], [1.344, 7.229, 12.826], [5.891, 5.716, 7.085], [1.317, 1.88, 8.384], [0.708, 3.971, 6.888], [6.031, 0.1, 9.467], [5.474, 4.092, 12.736], [0.189, 0.71, 8.543], [9.818, 6.382, 7.553], [9.104, 0.257, 12.292], [0.458, 9.828, 7.709], [9.933, 0.17, 5.418], [5.215, 1.223, 10.352], [9.016, 1.282, 6.134], [0.63, 3.492, 11.098], [6.062, 6.858, 5.911], [0.138, 0.415, 10.142], [9.345, 1.273, 7.755], [4.539, 5.926, 7.976], [3.449, 7.61, 9.807], [2.402, 7.455, 7.446], [10.213, 8.576, 11.147], [9.585, 5.311, 5.243], [2.609, 0.187, 12.591], [4.54, 5.343, 13.25], [4.741, 8.423, 7.497], [4.506, 7.794, 12.15], [10.431, 10.125, 11.549], [5.104, 2.772, 8.599], [7.568, 10.274, 11.877], [5.697, 9.625, 5.42], [1.774, 3.389, 7.954], [0.684, 6.163, 10.739], [5.662, 4.224, 6.485], [7.146, 7.247, 14.421], [3.788, 7.325, 8.253], [7.47, 0.048, 10.267], [4.444, 4.447, 21.42], [7.944, 9.7, 21.439], [6.194, 1.783, 20.324], [7.944, 0.668, 20.046], [2.677, 6.84, 18.25], [6.161, 1.71, 18.2], [6.196, 8.406, 21.808], [4.445, 3.194, 19.836], [7.948, 8.449, 19.853], [2.932, 9.523, 17.645], [5.503, 8.886, 15.693], [6.192, 5.595, 21.853], [6.191, 0.349, 21.86], [3.024, 8.157, 14.88], [7.829, 5.949, 16.617], [2.822, 4.263, 14.911], [1.067, 9.452, 17.917], [4.477, 5.979, 17.722], [9.739, 6.433, 18.302], [4.444, 0.667, 20.038], [1.059, 5.948, 17.428], [0.935, 2.342, 17.303], [4.444, 9.702, 21.435], [0.944, 0.668, 20.039], [0.944, 4.449, 21.426], [8.564, 4.718, 18.052], [4.446, 8.447, 19.852], [6.586, 4.578, 15.656], [7.943, 4.447, 21.424], [1.532, 5.756, 15.457], [2.694, 0.352, 21.856], [5.74, 4.422, 17.781], [4.559, 1.052, 16.169], [3.076, 4.479, 17.195], [2.696, 7.037, 20.333], [9.691, 3.155, 21.799], [7.882, 3.378, 16.674], [2.253, 4.238, 12.951], [4.476, 2.718, 17.518], [7.81, 1.167, 17.233], [9.697, 8.408, 21.809], [7.076, 7.958, 16.594], [9.564, 1.755, 18.168], [0.692, 0.421, 16.707], [7.945, 5.923, 20.04], [9.693, 1.786, 20.328], [6.058, 7.242, 18.17], [9.696, 7.038, 20.334], [2.696, 5.596, 21.854], [2.687, 1.93, 18.193], [7.3, 1.212, 15.304], [0.633, 7.939, 16.757], [3.625, 0.167, 13.889], [2.695, 3.156, 21.791], [0.94, 3.195, 19.842], [9.695, 0.351, 21.86], [2.694, 1.784, 20.322], [7.944, 3.196, 19.839], [4.848, 3.395, 15.547], [9.694, 5.596, 21.854], [0.946, 5.92, 20.04], [9.407, 8.604, 14.361], [0.944, 8.446, 19.852], [5.498, 1.409, 14.331], [0.944, 9.702, 21.435], [6.195, 7.038, 20.332], [6.193, 3.154, 21.793], [3.736, 9.736, 15.877], [1.717, 2.81, 15.521], [7.957, 9.637, 17.093], [4.446, 5.92, 20.035], [2.694, 8.408, 21.806], [4.944, 7.348, 14.062], [8.765, 0.112, 14.354], [4.674, 2.716, 13.097], [10.452, 4.198, 17.441], [2.898, 6.144, 12.217], [5.122, 6.15, 15.833], [0.941, 7.808, 14.7], [6.508, 0.494, 12.838]]}, "structure_after_r2SCAN": {"cell_angstrom": [10.5, 10.5, 27.0], "elements": "Si O O O O O Si Si Si O O Si O O O O Si O Si O O Si Si O O O Si O O Si O O Si Si O Si O Si O O Si Si Si O O O O O Si O O O O O O O O O Si O O O Si O Si O Si O O O Si O Hf Hf Hf O O O O O O O O O O O O Hf Hf Hf O O Hf Hf Hf O Hf Hf O Hf Hf O O O O O Hf O O O Hf Hf O Hf O O O Hf O Hf O O O O O O O O Hf O O O O O O Hf Hf Hf O Hf O O O O In Li O O Li O In O", "tags": "11100010111010010101100000010100011110001100100101010010101101101001010122221122211221111112112221212121112211112111221221111222221221212221112211111111", "positions_angstrom": [[0.233, 7.141, 11.742], [9.316, 4.916, 9.62], [5.413, 9.169, 9.953], [1.648, 9.165, 5.518], [3.771, 7.743, 5.14], [7.476, 1.032, 5.781], [2.154, 3.146, 11.694], [8.667, 5.42, 8.194], [8.484, 7.638, 13.315], [1.129, 10.068, 12.728], [5.786, 3.804, 11.003], [5.131, 8.196, 5.927], [3.262, 9.872, 11.31], [7.151, 5.95, 8.074], [3.136, 3.356, 7.083], [7.689, 8.565, 12.232], [9.757, 3.975, 6.171], [9.392, 6.56, 12.492], [4.71, 3.02, 7.055], [3.315, 3.116, 10.523], [1.624, 4.532, 9.052], [0.182, 9.459, 6.134], [2.316, 7.725, 5.836], [6.136, 0.165, 7.803], [9.752, 8.157, 5.796], [8.655, 4.036, 7.36], [6.038, 0.501, 6.243], [2.228, 1.672, 12.284], [9.465, 2.635, 5.366], [0.375, 4.727, 10.074], [4.958, 1.707, 6.117], [1.26, 6.576, 5.417], [10.224, 6.617, 5.981], [4.195, 8.622, 10.853], [6.997, 4.015, 13.478], [4.855, 2.73, 10.177], [1.506, 7.227, 12.709], [5.891, 5.716, 7.085], [1.317, 1.88, 8.384], [0.708, 3.971, 6.888], [6.082, 0.05, 9.451], [5.612, 3.997, 12.621], [0.189, 0.71, 8.543], [9.818, 6.382, 7.553], [9.15, 0.157, 12.27], [0.458, 9.828, 7.709], [9.933, 0.17, 5.418], [5.282, 1.175, 10.332], [9.016, 1.282, 6.134], [0.654, 3.484, 11.09], [6.062, 6.858, 5.911], [0.17, 0.427, 10.141], [9.345, 1.273, 7.755], [4.539, 5.926, 7.976], [3.445, 7.608, 9.803], [2.402, 7.455, 7.446], [10.322, 8.558, 11.079], [9.585, 5.311, 5.243], [2.669, 0.168, 12.592], [4.695, 5.242, 13.164], [4.741, 8.423, 7.497], [4.581, 7.698, 12.081], [10.504, 10.098, 11.524], [5.104, 2.772, 8.599], [7.638, 10.145, 11.808], [5.697, 9.625, 5.42], [1.774, 3.389, 7.954], [0.788, 6.163, 10.628], [5.662, 4.224, 6.485], [7.305, 7.025, 14.267], [3.788, 7.325, 8.253], [7.546, -0.054, 10.202], [4.819, 4.239, 21.201], [8.319, 9.492, 21.219], [6.568, 1.575, 20.104], [8.319, 0.46, 19.826], [3.051, 6.635, 18.043], [6.537, 1.539, 17.996], [6.57, 8.197, 21.588], [4.82, 2.986, 19.616], [8.322, 8.241, 19.633], [3.172, 9.331, 17.6], [5.722, 8.717, 15.603], [6.566, 5.386, 21.633], [6.565, 0.141, 21.64], [3.247, 8.045, 14.793], [8.182, 5.814, 16.397], [3.216, 4.182, 14.704], [1.299, 9.389, 17.757], [4.843, 5.797, 17.537], [10.082, 6.234, 18.102], [4.819, 0.459, 19.819], [1.411, 5.765, 17.272], [1.337, 2.178, 17.016], [4.818, 9.493, 21.216], [1.318, 0.46, 19.819], [1.318, 4.241, 21.206], [8.895, 4.57, 17.823], [4.821, 8.239, 19.632], [6.94, 4.448, 15.442], [8.317, 4.239, 21.204], [1.873, 5.625, 15.315], [3.069, 0.143, 21.637], [6.159, 4.271, 17.598], [4.843, 0.878, 16.072], [3.46, 4.275, 17.027], [3.07, 6.829, 20.113], [10.065, 2.947, 21.579], [8.266, 3.214, 16.433], [2.386, 4.251, 12.838], [4.834, 2.562, 17.359], [8.153, 1.048, 16.986], [10.072, 8.2, 21.589], [7.403, 7.843, 16.383], [9.997, 1.445, 17.905], [1.223, 0.246, 16.338], [8.319, 5.715, 19.821], [10.068, 1.578, 20.108], [6.432, 7.066, 17.95], [10.07, 6.83, 20.114], [3.07, 5.388, 21.634], [3.034, 1.755, 17.989], [7.531, 1.054, 15.097], [0.921, 7.799, 16.665], [3.698, 0.112, 13.868], [3.07, 2.948, 21.571], [1.314, 2.987, 19.622], [10.07, 0.142, 21.64], [3.069, 1.576, 20.102], [8.318, 2.987, 19.619], [5.273, 3.194, 15.41], [10.068, 5.388, 21.634], [1.32, 5.712, 19.82], [9.514, 8.418, 14.32], [1.319, 8.238, 19.632], [5.672, 1.311, 14.234], [1.319, 9.494, 21.215], [6.569, 6.83, 20.112], [6.568, 2.945, 21.573], [3.926, 9.615, 15.814], [2.137, 2.69, 15.286], [8.306, 9.515, 16.854], [4.82, 5.712, 19.815], [3.069, 8.2, 21.586], [5.125, 7.25, 13.967], [9.031, -0.125, 14.276], [4.755, 2.669, 13.048], [10.8, 4.0, 17.235], [3.053, 6.137, 12.063], [5.347, 5.902, 15.625], [1.175, 7.657, 14.623], [6.505, 0.32, 12.702]]}, "run_times": ["melt and quench of 2 cells with the learned potential PET-MAD, 64 runs (152 atoms): 3,425 to 6,943 s each on 4 vCPUs (AMD EPYC, Intel Xeon).", "r²SCAN relaxation, 128 runs (152 atoms): 103 to 882 s each on 16 vCPUs (AMD EPYC, Intel Xeon).", "HSE06 single point, 4 runs (152 atoms): 341 to 690 s each on 16 vCPUs (AMD EPYC, Intel Xeon)."]}